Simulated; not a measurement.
{"series": "Capture at the (-1/-2) level of Si_Ga in crystalline InGaZnO₄, with Ga and Zn ordered in rows, alone and with a neighbouring defect", "what_changes": "the neighbour", "about": "These values are gathered from the members' own records, and the series may have further members that aren't given here. A pair of members is compared in the methods that have both. The methods disagree on it if two put it in opposite orders, each by more than any stated margin, and it's otherwise too close to tell if one is within that margin. Signs are counted likewise. A percentage is null where the mean size is within the margin. Agreement between methods doesn't show that they're right.", "quantities": [{"quantity": "the level above the valence band, in eV", "methods_and_checks": ["DFT, in supercells of 120 to 224 sites, with the screened hybrid HSE06, r²SCAN with 1/ε∞ of exact exchange (DD-r²SCAN), the middle-range hybrid HISS and plain r²SCAN. Each has its own band edges and its own curves, along the line between the two charges' minima. A small v is a vacancy. HSE06's levels passed their lab check, missing 55 measured ones, mostly in Si, Ge and GaN, by 0.13 eV on average (10% of the gap), while HISS's and r²SCAN's failed it. HSE06's differences within a host missed by 0.14 eV, nearly their own mean size, its only three in oxides were about 0.4 eV too shallow, and no gate oxide or silicon nitride was checked."], "members": [{"member": "Si_Ga–v_Ga", "note": "-1 is never the stable charge. Its own record has further notes.", "HSE06": 1.36, "DD-r²SCAN": 2.02, "HISS": 1.91, "r²SCAN": 0.75}, {"member": "Si_Ga–v_In", "note": "It lies on site 2 of In's 2 kinds (6 O at a mean 2.19 Å in the crystal).", "HSE06": 1.24, "DD-r²SCAN": 1.93, "HISS": 1.83, "r²SCAN": 0.46}], "agreement": {"margin": 0.03, "all methods": {"on_each_member's_sign": {"agree": 2, "disagree": 0}, "on_each_pair's_order": {"agree": 1, "disagree": 0}}, "DD-r²SCAN against HSE06": {"on_each_member's_sign": {"agree": 2, "disagree": 0}, "on_each_pair's_order": {"agree": 1, "disagree": 0}, "mean_difference": 0.675, "mean_absolute_difference_as_percent_of_the_mean_size": 51.9, "mean_absolute_difference_in_changes_between_members_as_percent_of_their_mean_size": 25.0}, "HISS against HSE06": {"on_each_member's_sign": {"agree": 2, "disagree": 0}, "on_each_pair's_order": {"agree": 1, "disagree": 0}, "mean_difference": 0.57, "mean_absolute_difference_as_percent_of_the_mean_size": 43.8, "mean_absolute_difference_in_changes_between_members_as_percent_of_their_mean_size": 33.3}, "r²SCAN against HSE06": {"on_each_member's_sign": {"agree": 2, "disagree": 0}, "on_each_pair's_order": {"agree": 1, "disagree": 0}, "mean_difference": -0.695, "mean_absolute_difference_as_percent_of_the_mean_size": 53.5, "mean_absolute_difference_in_changes_between_members_as_percent_of_their_mean_size": 141.7}}}, {"quantity": "the mean of the two charges' relaxation energies, in eV", "methods_and_checks": ["DFT, in supercells of 120 to 224 sites, with the screened hybrid HSE06, r²SCAN with 1/ε∞ of exact exchange (DD-r²SCAN), the middle-range hybrid HISS and plain r²SCAN. Each has its own band edges and its own curves, along the line between the two charges' minima. A small v is a vacancy. These missed their lab check: 20 in HSE06, mostly in GaN, were too large by 0.17 eV on average (53% of their mean), as an offset and not a factor, though changes within a host were good to 28%."], "members": [{"member": "Si_Ga–v_Ga", "note": "-1 is never the stable charge. Its own record has further notes.", "HSE06": 0.96, "DD-r²SCAN": 1.17, "HISS": 1.29, "r²SCAN": 0.47}, {"member": "Si_Ga–v_In", "note": "It lies on site 2 of In's 2 kinds (6 O at a mean 2.19 Å in the crystal). HSE06's and r²SCAN's rest on an extended curve.", "HSE06": 1.14, "DD-r²SCAN": 1.26, "HISS": 1.35, "r²SCAN": 0.38}], "agreement": {"margin": 0.03, "all methods": {"on_each_member's_sign": {"agree": 2, "disagree": 0}, "on_each_pair's_order": {"agree": 0, "disagree": 1}}, "DD-r²SCAN against HSE06": {"on_each_member's_sign": {"agree": 2, "disagree": 0}, "on_each_pair's_order": {"agree": 1, "disagree": 0}, "mean_difference": 0.165, "mean_absolute_difference_as_percent_of_the_mean_size": 15.7, "mean_absolute_difference_in_changes_between_members_as_percent_of_their_mean_size": 50.0}, "HISS against HSE06": {"on_each_member's_sign": {"agree": 2, "disagree": 0}, "on_each_pair's_order": {"agree": 1, "disagree": 0}, "mean_difference": 0.27, "mean_absolute_difference_as_percent_of_the_mean_size": 25.7, "mean_absolute_difference_in_changes_between_members_as_percent_of_their_mean_size": 66.7}, "r²SCAN against HSE06": {"on_each_member's_sign": {"agree": 2, "disagree": 0}, "on_each_pair's_order": {"agree": 0, "disagree": 1}, "mean_difference": -0.625, "mean_absolute_difference_as_percent_of_the_mean_size": 59.5, "mean_absolute_difference_in_changes_between_members_as_percent_of_their_mean_size": 150.0}}}, {"quantity": "the classical barrier to capturing an electron, in eV, where the level is in the gap and the curves give one under 2.5", "methods_and_checks": ["DFT, in supercells of 120 to 224 sites, with the screened hybrid HSE06, r²SCAN with 1/ε∞ of exact exchange (DD-r²SCAN), the middle-range hybrid HISS and plain r²SCAN. Each has its own band edges and its own curves, along the line between the two charges' minima. A small v is a vacancy. These missed their lab check: half of 16 in HSE06 were 0.12 to 2.3 eV where the measured activation energy is under 0.09, so a high one doesn't show that the real capture is slow."], "members": [{"member": "Si_Ga–v_Ga", "note": "-1 is never the stable charge. Its own record has further notes.", "HSE06": 0.05, "HISS": 0.09}, {"member": "Si_Ga–v_In", "note": "It lies on site 2 of In's 2 kinds (6 O at a mean 2.19 Å in the crystal).", "HSE06": 0.05}]}, {"quantity": "the classical barrier to capturing a hole, in eV, where the level is in the gap and the curves give one under 2.5", "methods_and_checks": ["DFT, in supercells of 120 to 224 sites, with the screened hybrid HSE06, r²SCAN with 1/ε∞ of exact exchange (DD-r²SCAN), the middle-range hybrid HISS and plain r²SCAN. Each has its own band edges and its own curves, along the line between the two charges' minima. A small v is a vacancy. These missed their lab check: half of 16 in HSE06 were 0.12 to 2.3 eV where the measured activation energy is under 0.09, so a high one doesn't show that the real capture is slow."], "members": [{"member": "Si_Ga–v_Ga", "note": "-1 is never the stable charge. Its own record has further notes. HSE06's, HISS's and r²SCAN's rest on an extended curve.", "r²SCAN": 0.07}, {"member": "Si_Ga–v_In", "note": "It lies on site 2 of In's 2 kinds (6 O at a mean 2.19 Å in the crystal). HSE06's, DD-r²SCAN's, HISS's and r²SCAN's rest on an extended curve.", "HSE06": 0.01, "HISS": 0.06, "r²SCAN": 0.01}]}]}